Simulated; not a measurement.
{"formula": "TmRhGe", "space_group": "Pnma", "property": "surface energy and work function", "of": {"face": "(1 0 0)", "termination": "half a plane of Tm, with Rh at 1.06 Å beneath it as cut"}, "method": {"name": "r²SCAN on a slab", "program": "our DFT code", "known_error": "In our r²SCAN tests, work functions were 0.2 eV too low on average and up to 0.7 (37 faces of 16 crystals), and five elements' mean surface energies within 21% of measurement; compounds' are untested."}, "notes": ["The surface stress is rough: in our test on one face of a metal, it went from 0.8 to 1.9 N/m with the mesh and the thickness.", "The cut leaves half of one plane on each side, and a face that ends in a whole plane can have very different values.", "The cut breaks 18.9 Tm–Rh (2.95 to 3.29 Å), 15.7 Tm–Ge (2.95 to 2.98 Å), 6.3 Rh–Ge (2.53 Å) and 6.3 Tm–Tm (3.50 Å) bonds per nm², for the two new faces together.", "The slab is bare and stoichiometric. A learned potential (PET-OMat) chose its cut and starting positions, from which r²SCAN relaxed it. A reconstruction may have been missed, and no other thickness was tried.", "The remaining notes are on the crystal's structure and ground state.", "Tm is calculated as trivalent, with its 4f electrons held in the core, so their moment and levels are left out. Its PAW file is pslibrary's, regenerated with an added f projector that was set by agreement with VASP."], "values": {"surface_energy_J_per_m2": 1.72, "work_function_eV": 3.58, "tensile_surface_stress_averaged_over_directions_N_per_m": 1.6, "outer_atoms_move_out_from_slab_middle_A": {"Tm": -0.2}}, "structure": {"cell": {"a": 6.81, "b": 4.248, "c": 7.477}, "sites": [["Tm", "4c", 0.0041, 0.25, 0.1968], ["Rh", "4c", 0.1555, 0.25, 0.5669], ["Ge", "4c", 0.2862, 0.25, 0.8939]], "relaxed_in": "r²SCAN", "starting_structure": "a calculated one from the Materials Project", "slab": {"atoms": 48, "thickness_A": 13.6, "surface_cell": {"a": 4.25, "b": 14.95, "gamma": 90.0}}}, "ground_state": {"method": "r²SCAN", "program": "our DFT code", "energy_above_hull_meV_per_atom": 0, "magnetic_order_without_4f_moments": "none"}, "notes_on_the_results": {"notes": ["Another cut of this face gives 1.71 J/m², as the mean of its two sides."]}, "run_times": {"this_property": ["The learned potential PET-OMat, first guess at the structure, which DFT may not use (12 atoms): 22 s on 4 vCPUs (Intel Xeon).", "The learned potential PET-OMat, screening and relaxations of candidate slabs, 3 runs (at most 112 atoms): from 39 s (1 face) to 3.0 min (14 faces) on 16 vCPUs, summing to 4.4 min.", "Our DFT code, r²SCAN relaxation in a fixed cell, 4 runs (cell with vacuum): from 40 s (24 atoms, 54 k-points, 5 steps) to 1.8 min (48 atoms, 27 k-points, 8 steps) on 16 vCPUs (AMD EPYC), summing to 4.7 min.", "Our DFT code, r²SCAN single point, 8 runs: from 21 s (12 atoms, 1,040 k-points) to 1.7 min (48 atoms, 52 k-points, cell with vacuum) on 16 vCPUs, summing to 6.5 min.", "Together these used 4.2 vCPU-hours.", "These runs were for 4 cuts of its faces together."]}}